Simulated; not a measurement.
{"material": "FeAl on Si(001)", "family": "metallic compounds on silicon and germanium", "design": {"semiconductor": "Si", "face": "(001)", "contact": "FeAl"}, "method": "Our DFT code. The contact is strained by up to 7% to fit the semiconductor's face, in up to eight orientations. For each, the learned potential PET-MAD searches where the two crystals end and how their outer atoms lie. Cells are ranked by its interface energy plus its energy for straining 1 nm of the contact. The lowest four, of those within 0.4 J/m² of the lowest, are relaxed in r²SCAN with PAW at 480 eV. Each alternates semiconductor and contact, with no vacuum and two interfaces, which are searched separately. Unless the face is polar, its barrier is the mean of the two. The electrostatic potential in the semiconductor's middle places the bulk's HSE06 band edges against r²SCAN's Fermi level, and the result is the mean over the cells. A cell's k-mesh is shifted to leave out the zone's centre and its other high-symmetry points, so that r²SCAN's narrow gap holds the Fermi level back less. VASP supplied the edges' small steps from the k-mesh to the true extrema, and the valence edge's rise by spin–orbit coupling.", "check_against_measurements": {"summary": "This method failed its comparison with measurements on such contacts. Against published barriers of 12 compound contacts on Si and Ge, half of them sputtered nitrides and most with one reading, it was 0.30 eV off (root mean square). The difference between two contacts was 0.36 eV off, which is worse than the 0.26 eV of predicting none, and had the right sign in only 7 of 18 pairs that differ by 0.2 eV or more. Three of the nitrides, including the worst miss, had an amorphous layer at the interface, which the calculation lacks, but it fails without them too. SiGe and interface energies are unchecked. So these values are this method's, and aren't known to be a real contact's.", "properties": {}}, "no_result": "2 of its 3 cells gave no result, as their electrons didn't reach self-consistency, their distances or energies were impossible, or their runs were lost.", "run_times": ["structure search with the learned potential PET-MAD, 8 runs (102 to 215 atoms): 573 to 1,143 s each on 16 vCPUs (AMD EPYC, Intel Xeon).", "r²SCAN relaxation in our DFT code, with no result, 2 runs: 1,540 to 5,873 s each on 16 vCPUs (AMD EPYC, Intel Xeon).", "r²SCAN relaxation in our DFT code (140 atoms): 2,897 s on 16 vCPUs (Intel Xeon).", "r²SCAN single point in our DFT code (140 atoms): 433 s on 16 vCPUs (AMD EPYC)."]}